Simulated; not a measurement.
{"formula": "C7H4O3S", "space_group": "P2_1/c", "property": "spin–orbit splittings at the band edges", "method": {"name": "r²SCAN with spin–orbit coupling", "program": "dft", "known_error": "In our tests on 11 semiconductors with no atom heavier than tellurium, r²SCAN's split-off energies were typically 5% under the measured ones (in Carrier and Wei, arXiv:cond-mat/0403409), while its gaps are usually too narrow, and its spin splittings have had only one test against measurement (Sakano et al., arXiv:1205.3005)."}, "notes": ["The bands, and so the gap, were made self-consistent with spin–orbit coupling, with no atom moved.", "The crystal has an inversion, which with time reversal keeps every level twofold, so no band's spins are split.", "Coordinates of k are in the reciprocal axes of the conventional cell.", "The remaining notes are on the crystal's structure and ground state.", "In a crystal of molecules, the gap in r²SCAN+rVV10 was typically 35 to 45% narrower than by G₀W₀ in our tests."], "values": {"r²SCAN_gap_without_the_coupling_eV": 3.43, "r²SCAN_gap_with_the_coupling_eV": 3.43, "valence_top_at": "near k = (0.06, 0, 0.08)", "conduction_bottom_at": "near k = (0.42, 0, −0.42)", "valence_spin_splitting_meV": 0, "valence_spin_splitting_coefficient_α_eV_Å": 0, "conduction_spin_splitting_meV": 0, "conduction_spin_splitting_coefficient_α_eV_Å": 0}, "structure": {"cell": {"a": 3.697, "b": 10.659, "c": 16.322, "beta": 91.99}, "sites": [["C", "4e", 0.0428, 0.1473, 0.4146], ["C", "4e", 0.0478, 0.1642, 0.8302], ["C", "4e", 0.1035, 0.5938, 0.6082], ["C", "4e", 0.1176, 0.209, 0.3431], ["C", "4e", 0.1107, 0.7188, 0.0238], ["C", "4e", 0.1805, 0.653, 0.5351], ["C", "4e", 0.3347, 0.2273, 0.2146], ["H", "4e", 0.101, 0.0486, 0.4235], ["H", "4e", 0.1645, 0.4953, 0.6169], ["H", "4e", 0.3018, 0.6003, 0.4864], ["H", "4e", 0.3148, 0.7153, 0.9171], ["O", "4e", 0.1884, 0.6588, 0.9539], ["O", "4e", 0.2718, 0.1491, 0.2781], ["O", "4e", 0.4825, 0.1888, 0.1542], ["S", "4e", 0.1828, 0.1199, 0.7328]], "relaxed_in": "r²SCAN+rVV10", "starting_structure": "a measured one from the Crystallography Open Database"}, "ground_state": {"method": "r²SCAN+rVV10", "program": "dft", "energy_above_hull_meV_per_atom": 222, "magnetic_order": "none"}, "notes_on_the_results": {"notes": ["Without the coupling, neither edge is a threefold level that lies clear of the other bands, so no split-off energy is given."]}, "run_times": {"this_property": ["r²SCAN single point, 2 runs (60 atoms): 15 s (20 k-points) and 25 s (60 k-points) on 16 vCPUs (Intel Xeon).", "r²SCAN single point with band energies, 2 runs (60 atoms, 20 k-points): 15 s (bands at 21 k-points) and 30 s (bands at 55 k-points) on 16 vCPUs (Intel Xeon).", "r²SCAN+SOC single point with band energies (60 atoms, 20 k-points, with a search for the band edges over many further k-points): 51 s on 16 vCPUs (Intel Xeon).", "Together these used 36 vCPU-minutes."]}}